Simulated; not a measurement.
{"formula": "Sc2Mn3Ni", "space_group": "P6_3/mmc", "property": "magnetic ground state among collinear orders", "method": {"name": "r²SCAN", "program": "dft", "known_error": "On metals of V to Ni other than oxides and halides in our tests, it told rightly whether a magnet has a net moment or is an antiferromagnet in 82 of 96, made strong magnets' net moments 14% too large on average, and gave moments to 13 of 22 that have no magnetic order. Its competing phases and elements may have used any of our builds. Put on one zero, their energies agreed within 0.13 meV per atom in nine of ten, but about one magnetic run in fifty ended in another state."}, "notes": ["The moments are spins alone, and a site's is that within a sphere whose radius is about 0.4 of its atom's shortest bond.", "The polarisation is averaged over about 0.1 eV.", "Moments that are too large can reverse the polarisation's sign, as they do in iron.", "In our tests r²SCAN made most magnetic metals' net moments too large, a few by over half. A weak moment can be several times too large, and even a large one may not be real.", "r²SCAN's large moments on Mn made several metals' volumes over 5% too large in our tests."], "caution": "Some of these results are doubtful; see the notes after them.", "structure": {"cell": {"a": 5.141, "c": 8.316}, "sites": [["Sc", "4f", "1/3", "2/3", 0.0609], ["Mn", "6h", 0.8341, 0.6682, 0.25], ["Ni", "2a", 0, 0, 0]], "relaxed_in": "r²SCAN", "starting_structure": "a calculated one from the Alexandria database"}, "values": {"magnetic_order": "ferrimagnetic", "kind_of_order_is_decided_in_this_method": true, "net_moment_μB_per_formula_unit": 2.65, "magnetisation_T": 0.33, "site_moments_μB": {"Sc": -0.24, "Mn": [3.29, -3.4], "Ni": 0.25}, "spin_polarisation_at_fermi_level_percent": 39, "list_of_orders": [{"order": "the ground state's order (spins opposed in 2/3 of the Mn–Mn pairs at 2.63 Å, 2/3 at 2.64 Å, 2/3 at 4.33 Å and none at 5.07 Å)", "energy_meV_per_magnetic_atom": -48}, {"order": "spins opposed in 2/3 of the Mn–Mn pairs at 2.63 Å, 2/3 at 2.64 Å, 1/3 at 4.33 Å and 2/3 at 5.07 Å", "energy_meV_per_magnetic_atom": -27}, {"order": "spins opposed in 2/3 of the Mn–Mn pairs at 2.63 Å, 2/3 at 2.64 Å, 2/3 at 4.33 Å and 1/3 at 5.07 Å", "energy_meV_per_magnetic_atom": -24}, {"order": "spins opposed in 1/3 of the Mn–Mn pairs at 2.63 Å, 1/3 at 2.64 Å, 1/3 at 4.33 Å and 1/3 at 5.07 Å", "energy_meV_per_magnetic_atom": -14.9}, {"order": "parallel spins on Mn with Sc opposed", "energy_meV_per_magnetic_atom": 0}]}, "ground_state": {"method": "r²SCAN", "program": "dft", "energy_above_hull_meV_per_atom": 27}, "notes_on_the_results": {"notes": ["By their coarse meshes of k-points, the list's energies can be several meV off.", "Another structure of this formula, one from Alexandria in space group C2/m, lies 7 meV per atom below the crystal.", "Spins are opposed in 2/3 of the Mn–Mn pairs at 2.56 Å and in 2/3 at 2.58 Å.", "This is the lowest state found from 19 collinear starts. The list's distances and energies, per Mn, are from rougher runs with fewer k-points, on the structure relaxed from parallel spins. With the two compared states relaxed and with the full k-points, this state lies 83 meV per Mn below the state whose large Mn spins are parallel. The list leaves out further states, from −10.5 up.", "By our own fit to the orders' energies, the couplings compete. So a non-collinear order, which this search leaves out, is likely to be lower.", "In its magnetic order, a distortion strains the crystal by up to 2.3% and shifts atoms by up to 0.03 Å, which is averaged out in the structure that is given."]}}